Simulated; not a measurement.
{"formula": "GaAs", "space_group": "F-43m", "property": "relaxed structure and ground state", "method": {"name": "r²SCAN+rVV10", "program": "dft", "in_general": "The crystal is relaxed with density functional theory in a plane-wave PAW code, using r²SCAN+rVV10, with spin. That is r²SCAN, a meta-GGA functional, with the nonlocal rVV10 term for dispersion forces. DFT starts from a learned potential's guess (PET-MAD or PET-OMat) where that lies near the starting structure, and from the starting structure too where the guess goes far. A few collinear magnetic orders are tried wherever a moment survives, and the relaxation keeps the starting symmetry unless such an order lowers it. All this is at 0 K, for perfectly ordered crystals, without zero-point energy, spin–orbit coupling or a Hubbard U."}, "structure": {"cell": {"a": 5.646}, "sites": [["Ga", "4a", 0, 0, 0], ["As", "4c", 0.25, 0.25, 0.25]], "relaxed_in": "r²SCAN+rVV10", "starting_structure": "a measured one from the Crystallography Open Database", "before_relaxation": {"space_group": "F-43m", "cell": {"a": 5.654}, "sites": [["Ga", "4a", 0, 0, 0], ["As", "4c", 0.25, 0.25, 0.25]]}}, "values": {"volume_Å3_per_atom": 22.5, "density_g_per_cm3": 5.34, "formation_energy_eV_per_atom": -0.441, "cohesive_energy_eV_per_atom": 3.49, "band_gap_eV": 1.03, "least_direct_gap_eV": 1.03, "magnetic_order": "none"}, "measured": ["Measured at an unlisted temperature: a = 5.654 Å (Wyckoff, Crystal Structures, volume 1, 1963; COD 9008845). The relaxed volume is 0.4% smaller."], "notes_on_the_results": {"notes": ["Relaxed GaAs: space group F-43m, 2 atoms in the primitive cell, 22.50 Å³ per atom, 5.34 g/cm³", "Neighbours: Ga has 4 As at 2.44 Å [GaAs₄ tetrahedron]. As has 4 Ga at 2.44 Å. The shortest Ga–Ga distance is 3.99 Å.", "Formation energy: −0.441 eV per atom, from α-Ga (space group Cmce) and grey As (space group R-3m).", "Magnetism: no moments survive from a start with parallel spins.", "Band gap (r²SCAN+rVV10): 1.03 eV, direct, at Γ."]}, "run_times": {"this_calculation": ["r²SCAN+rVV10 single point, 2 runs (2 atoms): 2 s (1,024 k-points) and 14 s (6×6×6 k-mesh, spin-polarised) on 4 vCPUs (Intel Xeon).", "r²SCAN+rVV10 relaxation (2 atoms, 7×7×7 k-mesh, 4 steps): 20 s on 4 vCPUs (Intel Xeon).", "r²SCAN+rVV10 single point with band energies, 2 runs (2 atoms, 6×6×6 k-mesh): 2 s (bands at 2 k-points) and 3 s (bands at 68 k-points) on 4 vCPUs (Intel Xeon).", "Together these used 2.7 vCPU-minutes."]}}